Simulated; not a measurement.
{"formula": "SbTe", "space_group": "P-3m1", "property": "electron–phonon coupling and superconductivity", "method": {"name": "An attempt at harmonic phonons and their coupling to the electrons by linear response in r²SCAN, without spin–orbit coupling", "program": "dft", "known_error": "In our tests on 39 superconductors it gave 0.3 to 5.5 times the measured transition temperature, and typically 1.3 times, on 20 its λ was typically 1.5 times the value inferred from experiment, and a few metals that hardly superconduct, or don't, got transitions of up to 12 K."}, "notes": ["The run wasn't on the structure given, but on the one to which it relaxes again in r²SCAN without dispersion forces."], "caution": "The crystal's structure or ground state is in some doubt; see the notes after the results.", "structure": {"cell": {"a": 4.296, "c": 24.32}, "sites": [["Sb", "2c", 0, 0, 0.1301], ["Sb", "2d", "1/3", "2/3", 0.2919], ["Sb", "2d", "1/3", "2/3", 0.5315], ["Te", "2c", 0, 0, 0.3619], ["Te", "2d", "1/3", "2/3", 0.0607], ["Te", "2d", "1/3", "2/3", 0.7888]], "relaxed_in": "r²SCAN+rVV10", "starting_structure": "a calculated one from the Materials Project"}, "values": {"electron_phonon_coupling_lambda": null, "superconducting_temperature_K": null}, "ground_state": {"method": "r²SCAN+rVV10", "program": "dft", "energy_above_hull_meV_per_atom": 2, "magnetic_order": "none"}, "notes_on_the_results": {"notes": ["No value is given. On its mesh of k-points, and without spin–orbit coupling, r²SCAN gives it a gap of about 0.2 eV, so the linear response wasn't started. The crystal may be a semiconductor, or a semimetal whose small pockets that mesh misses.", "The remaining notes are on the crystal's structure and ground state.", "Learned potentials relaxed some other structures of this formula and put them higher, and DFT didn't calculate them, so one may still be lower.", "The ground state's bands, in r²SCAN+rVV10, touch or overlap only slightly, and that functional can close a real gap."]}, "run_times": {"this_property": ["r²SCAN single point (12 atoms, 27 k-points): 7 s on 4 vCPUs (AMD EPYC).", "r²SCAN relaxation, 3 runs (12 atoms): from 8 s (144 k-points, 2 steps) to 12 s (144 k-points, 5 steps) on 16 vCPUs (AMD EPYC), summing to 32 s.", "Together these used 9.0 vCPU-minutes."]}}